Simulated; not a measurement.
{"formula": "SnV2(P2O7)2", "space_group": "P1", "property": "band gap", "method": {"name": "HSE06, without phonons or spin–orbit coupling, but for the values that name the coupling", "program": "dft", "known_error": "In our tests on seven magnetic oxides of Ti or V, HSE06's gap was 0.9 to 2.2 eV wider than the measured one."}, "notes": ["The least direct gap is taken within one spin.", "Excitations within a partly filled d shell can absorb light far below this gap.", "That is with the moments along c, and is only an estimate, since a magnet's band edges may be other states in the two methods.", "Coordinates of k are in the reciprocal axes of the conventional cell.", "The remaining notes are on the crystal's structure and ground state.", "r²SCAN+U can choose the wrong magnetic order, or give one to a crystal that really has none."], "caution": "The crystal's structure or ground state is in some doubt; see the notes after the results.", "structure": {"cell": {"a": 4.834, "b": 7.132, "c": 7.91, "alpha": 89.75, "beta": 86.56, "gamma": 74.26}, "sites": [["Sn", "1a", 0.0287, -0.0023, -0.0065], ["V", "1a", 0.1005, 0.9628, 0.5087], ["V", "1a", 0.595, 0.4747, 0.0115], ["P", "1a", 0.0837, 0.5801, 0.7632], ["P", "1a", 0.1197, 0.3499, 0.2617], ["P", "1a", 0.4781, 0.1932, 0.7146], ["P", "1a", 0.7207, 0.7398, 0.3056], ["O", "1a", 0.0185, 0.7581, 0.6554], ["O", "1a", 0.1777, 0.1747, 0.3723], ["O", "1a", 0.2318, 0.6178, 0.9211], ["O", "1a", 0.2618, 0.0702, 0.7256], ["O", "1a", 0.3114, 0.4086, 0.6598], ["O", "1a", 0.389, 0.4107, 0.2142], ["O", "1a", 0.4803, 0.7962, 0.441], ["O", "1a", 0.5834, 0.2081, 0.8945], ["O", "1a", 0.6299, 0.7234, 0.1256], ["O", "1a", 0.7154, 0.1274, 0.5808], ["O", "1a", 0.819, 0.5119, 0.8071], ["O", "1a", 0.8959, 0.5236, 0.3615], ["O", "1a", 0.9256, 0.8697, 0.3032], ["O", "1a", 0.9679, 0.3103, 0.1021]], "relaxed_in": "r²SCAN+U (U = 1 eV on V)", "starting_structure": "a guess, made by putting other elements into another crystal's structure, and relaxing or resizing it with learned potentials"}, "values": {"band_gap_eV": 3.16, "gap_type": "indirect", "valence_top_at": "zone-boundary point k = (0.5, 0.5, 0)", "conduction_bottom_at": "zone-boundary point k = (0.5, 0, 0.5)", "least_direct_gap_eV": 3.2, "least_direct_gap_at": "zone-boundary point k = (0.5, 0.5, 0)", "band_gap_with_spin_orbit_eV": 3.16, "sizes_of_the_largest_moments_within_atomic_spheres_μB": {"V": 1.54}}, "ground_state": {"method": "r²SCAN+U", "program": "dft", "energy_above_hull_meV_per_atom": 0, "band_gap_eV": 1.53, "band_gap_with_spin_orbit_eV": 1.52, "magnetic_order": "ferromagnetic", "kind_of_order_is_decided_in_this_method": false}, "notes_on_the_results": {"notes": ["Both edges belong to the majority spin.", "Spin–orbit coupling doesn't change the gap in r²SCAN+U on this structure, and so is taken not to change HSE06's.", "The remaining notes are on the crystal's structure and ground state.", "The magnetic order is undecided, since the lowest states are too close to rank with confidence.", "The gap depends on the order: in r²SCAN+U and on the same k-points, another state, with opposed spins and no net moment, has a gap that is 0.14 eV wider."]}, "run_times": {"this_property": ["HSE06 single point with band energies (21 atoms, 32 k-points, bands at 6 k-points, spin-polarised): 2.0 min on 16 vCPUs (AMD EPYC)."]}}